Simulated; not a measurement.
{"material": "amorphous Ge₀.₇Hf₀.₃O₂ on 4H-SiC", "family": "amorphous insulators on GaN and silicon carbide", "design": {"channel": "4H-SiC", "host": "Ge", "guest": "Hf", "share": 0.3, "nitrogen": 0}, "what": "band alignment of amorphous Ge₀.₇Hf₀.₃O₂ on 4H-SiC(0001)", "method": "The line-up is the mean of 10 stacks in r²SCAN, and the insulator's edges are the median of 6 vibrating cells in dielectric-dependent PBE0. All were quenched with the learned potential PET-MAD. The channel's edges are HSE06's, with spin–orbit coupling. The code is our DFT code, but for the channel's lattice and spin–orbit shift and the permittivity, which are VASP's. The interfaces are abrupt, with no interlayer. A stack has a gap if r²SCAN gives it over 0.3 eV at its one k-point. The others are averaged in, and the barriers are unsound if they are the majority. The optical permittivity is from r²SCAN in VASP.", "check_against_measurements": {"summary": "Barriers for holes were compared with 18 photoemission values from three groups, mostly of simple oxides on GaN. A change of insulator within one group's values was 0.63 eV off, against 1.03 eV for predicting no change, but among the metal oxides alone it was hardly better than predicting no change. Barriers for electrons failed the same check (1.6 eV off, no better than no change), and oxynitrides, the interface's own dipole and the other properties are unchecked.", "properties": {"barrier for holes": {"bar": "missed, with an error in a change of 0.63 eV, where 0.5 was allowed and predicting no change gives 1.03", "least_change_taken_as_resolved": "0.65 eV"}}, "failed": {"barrier for electrons": "an error in a change of 1.63 eV, against a bar of 0.50 and 1.60 for predicting no change"}}, "known_limit": "Against 12 measured cases on GaN and SiC, ten of this method's conduction edges were within about 0.8 eV, as often high as low. MgO's was about 3 eV too low, and that of an oxide of Al and Ti 1.5 eV too high. So a change in the barrier for electrons between insulators was no better than predicting none.", "caveats": ["By our own rule, a cell is partly crystallised if its cations' strongest Bragg peak is over half a perfect crystal's. Glassy ones have 0.15 to 0.4 of it, and some lie between.", "The hybrid's gaps of these glasses can miss those of real films by about 2 eV either way. Silica's is 9.9 eV against a measured 8.9 (Afanas'ev and Stesmans, 2000), and MgO's barriers on GaN are 2.3 eV for holes and 0.1 for electrons, against a measured 1.2 and 2.8 (Supardan and colleagues, 2019)."], "percent_of_stacks_with_a_gap": 80.0, "channel_gap_ev": 3.137, "values": {"electron_barrier_ev": 0.497, "hole_barrier_ev": 2.95, "insulator_gap_ev": 6.584, "density_g_cm3": 4.698, "optical_permittivity": 2.821}, "standard_errors_of_sampling": {"electron_barrier_ev": 0.236, "hole_barrier_ev": 0.24, "insulator_gap_ev": 0.089, "density_g_cm3": 0.081, "optical_permittivity": 0.035}, "partly_crystallised_but_counted_with_the_rest": {"stacks": "0 of 10", "cells_of_the_glass": "0 of 6"}, "definitions": "The barrier for holes is the channel's valence edge less the insulator's, and that for electrons is the insulator's conduction edge less the channel's. By our own rule, the glass's valence edge passes over one filled level for every 20 anions, which in oxides usually puts it 0.2 to 0.7 eV under the highest, and with nitrogen can put it further. Its conduction edge passes over up to as many empty levels that are spread over fewer than ten atoms.", "run_times": ["r²SCAN and HSE06 on the channel's crystal in our DFT code (8 atoms): 8 s on 16 vCPUs (Intel Xeon).", "melt, quench and vibrations of the glass with PET-MAD, 6 runs (111 atoms): 2,242 to 2,909 s each on 4 vCPUs (AMD EPYC).", "r²SCAN relaxation of the glass in our DFT code, 6 runs (111 atoms): 162 to 898 s each on 16 vCPUs (AMD EPYC).", "levels of the glass in our DFT code, once with HSE06 and twice with dielectric-dependent PBE0, 6 runs (111 atoms): 508 to 974 s each on 16 vCPUs (AMD EPYC).", "melt and quench of the insulator on the channel with PET-MAD, 10 runs (282 atoms): 1,278 to 1,921 s each on 16 vCPUs (AMD EPYC).", "r²SCAN relaxation of the stack in our DFT code, 10 runs (378 atoms): 232 to 785 s each on 16 vCPUs (Intel Xeon)."]}